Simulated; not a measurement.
{"formula": "CaWO4", "space_group": "I4_1/a", "property": "the formation energy and the cohesive energy", "method": {"name": "the RPA on formation and cohesion, starting from the crystal as relaxed in r²SCAN", "program": "VASP 6.6.1", "as_run": ["VASP calculated the energy by the RPA, with exact exchange, on r²SCAN's orbitals, for the structure that r²SCAN relaxed, and moved no atom."], "by_quantity": ["formation energy, cohesive energy: RPA"], "in_general": "Exact exchange plus correlation in the random-phase approximation (RPA), on r²SCAN's orbitals, for the relaxed crystal, its elements and most free atoms, without vibrations. It takes metals and magnets. In our tests it missed 41 measured formation enthalpies by 0.05 eV per atom on average, and r²SCAN by 0.07. Twelve light insulators' cohesive energies were 0.1 to 0.4 eV per atom below the measurements in Goldzak et al. (2022). VASP gives the exchange and correlation energies. In a second check, our DFT code repeats them for the crystal and most elements, but no free atom. Our own scripts combine and extrapolate runs with several cutoffs, k-meshes, boxes and frozen cores.", "caveats": ["The error is judged from the changes with the k-mesh and from tests against a second program. The cohesive energy's error also has an allowance for the free atoms, which is largest, and partly a guess, for an open d shell. Both errors leave out the RPA's own error.", "The RPA's orbitals, r²SCAN's and not PBEsol's, were chosen here partly because they matched measured energies and volumes slightly better, in tests that may have included this crystal."]}, "notes": ["VASP calculated the energy by the RPA, with exact exchange, on r²SCAN's orbitals, for the structure that r²SCAN relaxed, and moved no atom.", "The error is judged from the changes with the k-mesh and from tests against a second program. The cohesive energy's error also has an allowance for the free atoms, which is largest, and partly a guess, for an open d shell. Both errors leave out the RPA's own error. The calculations went as far as 27 k-points for CaWO₄."], "structure": {"origin_choice": 2, "cell": {"a": 5.241, "c": 11.345}, "sites": [["Ca", "4a", 0, 0.25, 0.125], ["W", "4b", 0, 0.25, 0.625], ["O", "16f", 0.1539, 0.0086, 0.7109]], "relaxed_in": "r²SCAN", "starting_structure": "a measured one from the Crystallography Open Database"}, "values": {"formation_energy_by_the_RPA_in_eV_per_atom": -2.79, "cohesive_energy_by_the_RPA_in_eV_per_atom": 6.09}, "notes_on_the_results": {"notes": ["Formation energy by the RPA: −2.79 ± 0.03 eV per atom, from fcc Ca (space group Fm-3m), bcc W (space group Im-3m) and O₂ molecules, whose energies were found beforehand. Solid Ca and W are as r²SCAN+rVV10 relaxed them.", "r²SCAN itself gives a formation energy of −2.876 eV per atom.", "Cohesive energy by the RPA: 6.09 ± 0.05 eV per atom, from free atoms, without zero-point motion. For comparison, it gives 1.56 for fcc Ca, 8.43 for bcc W and 2.46 for O₂ molecules, in eV per atom.", "r²SCAN itself gives a cohesive energy of 6.44 eV per atom. On the same structure as the RPA, exact exchange alone gives 3.4 eV per atom. All of these leave out spin–orbit coupling, which lowers a free atom of W, whose shell is open. That alone would make a measured cohesive energy lower, by up to about 0.06 eV per atom."], "on_the_method": {"uncertainty_of_the_calculation": {"formation energy": "0.03 eV per atom", "cohesive energy": "0.05 eV per atom"}}}, "run_times": {"this_calculation": ["Choice of k-meshes: 1 s on 4 vCPUs (AMD EPYC).", "VASP, r²SCAN ground state, 4 runs (12 atoms): from 17 s (2×2×2 k-mesh) to 60 s (6×6×6 k-mesh) on 16 vCPUs (AMD EPYC), summing to 2.0 min.", "VASP, RPA@r²SCAN total energy with its ground state (12 atoms, 2×2×2 k-mesh, 540 eV cutoff, all bands, 360 eV response cutoff): 54 min on 32 vCPUs (AMD EPYC).", "VASP, RPA@r²SCAN total energy at reduced cutoffs with its ground state, 2 runs (12 atoms, 400 eV cutoff, bands to 220 eV, 150 eV response cutoff): 2.9 min (2×2×2 k-mesh) and 9.3 min (16 k-points) on 16 vCPUs.", "VASP, RPA@r²SCAN total energy at reduced cutoffs with its ground state (12 atoms, 3×3×3 k-mesh, 400 eV cutoff, bands to 220 eV, 150 eV response cutoff): 7.1 min on 32 vCPUs (AMD EPYC).", "Together these used 37 vCPU-hours."]}}